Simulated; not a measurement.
{"series": "Binding of L, with a charge of −1, to give Au(III) with 4 × L, at a net charge of −1", "what_changes": "the ligand L", "about": "These values are gathered from the members' own records, and the series may have further members that aren't given here. A pair of members is compared in the methods that have both. The methods disagree on it if two put it in opposite orders, each by more than any stated margin, and it's otherwise too close to tell if one is within that margin. Signs are counted likewise. A percentage is null where the mean size is within the margin. Agreement between methods doesn't show that they're right.", "quantities": [{"quantity": "log₁₀ K of binding, with 12 outer waters", "methods_and_checks": ["Single points in def2-TZVPD and SMD water, with any CCSD(T) in a local approximation (DLPNO) and near its basis limit, on B3LYP-D4's structures and vibrations of the lowest forms that a learned potential proposed, at 25 °C. Any CCSD(T) has ωB97M-V's outer waters. All methods share their arrangements, which scatter by about 6 kJ/mol a solute, so small differences between members may be chance. Against 553 binding constants that were measured, or follow from measured constants, ωB97M-V's values with 12 outer waters were 2.5 powers of ten off on average (50% of their mean size), with a mean error of +1.8. The other methods' average misses were: PBE0-D3(BJ) 3.3, r²SCAN-D4 2.9, CCSD(T) 2.5 (on 131). Between like-charged cases that differ only in the ion or the ligand, the 2741 changes were off by 67% of their measured mean size, and 92% of the 1754 of a power of ten or more had the right sign. Within one oxidation state, the 2708 changes were off by 67% of their measured mean size, and 92% of the 1736 of a power of ten or more had the right sign. The check of ωB97M-V, whose marks were 2 powers of ten, 50% and 85%, was missed."], "members": [{"member": "bromide, as Br⁻", "note": "[AuBr₃(H₂O)] + Br⁻ ⇌ [AuBr₄]⁻ + H₂O.", "ωB97M-V": 6.7, "PBE0-D3(BJ)": 6.6, "r²SCAN-D4": 4.9, "CCSD(T)": 8.0}, {"member": "chloride, as Cl⁻", "note": "[AuCl₃(H₂O)] + Cl⁻ ⇌ [AuCl₄]⁻ + H₂O.", "ωB97M-V": 5.6, "PBE0-D3(BJ)": 4.6, "r²SCAN-D4": 3.9, "CCSD(T)": 6.9}], "agreement": {"margin": 0.5, "all methods": {"on_each_member's_sign": {"agree": 2, "disagree": 0}, "on_each_pair's_order": {"agree": 1, "disagree": 0}}, "PBE0-D3(BJ) against ωB97M-V": {"on_each_member's_sign": {"agree": 2, "disagree": 0}, "on_each_pair's_order": {"agree": 1, "disagree": 0}, "mean_difference": -0.55, "mean_absolute_difference_as_percent_of_the_mean_size": 8.9, "mean_absolute_difference_in_changes_between_members_as_percent_of_their_mean_size": 81.8}, "r²SCAN-D4 against ωB97M-V": {"on_each_member's_sign": {"agree": 2, "disagree": 0}, "on_each_pair's_order": {"agree": 1, "disagree": 0}, "mean_difference": -1.75, "mean_absolute_difference_as_percent_of_the_mean_size": 28.5, "mean_absolute_difference_in_changes_between_members_as_percent_of_their_mean_size": 9.1}, "CCSD(T) against ωB97M-V": {"on_each_member's_sign": {"agree": 2, "disagree": 0}, "on_each_pair's_order": {"agree": 1, "disagree": 0}, "mean_difference": 1.3, "mean_absolute_difference_as_percent_of_the_mean_size": 21.1, "mean_absolute_difference_in_changes_between_members_as_percent_of_their_mean_size": 0.0}}}, {"quantity": "log₁₀ K of binding, with no outer waters", "methods_and_checks": ["Single points in def2-TZVPD and SMD water, with any CCSD(T) in a local approximation (DLPNO) and near its basis limit, on B3LYP-D4's structures and vibrations of the lowest forms that a learned potential proposed, at 25 °C. Each species' form was chosen by ωB97M-V, allowing for outer waters, and so needn't be its lowest without them, or in another method. Against 553 binding constants that were measured, or follow from measured constants, ωB97M-V's values with no outer waters were 9.3 powers of ten off on average (185% of their mean size), with a mean error of +9.3. The other methods' average misses were: PBE0-D3(BJ) 10.0, r²SCAN-D4 10.1, LC-ωPBE-D3(BJ) 10.4, CCSD(T) 9.1 (on 188). Between like-charged cases that differ only in the ion or the ligand, the 2741 changes were off by 121% of their measured mean size, and 93% of the 1754 of a power of ten or more had the right sign. Within one oxidation state, the 2708 changes were off by 120% of their measured mean size, and 93% of the 1736 of a power of ten or more had the right sign. The check of ωB97M-V, whose marks were 2 powers of ten, 50% and 85%, was missed."], "members": [{"member": "bromide, as Br⁻", "note": "[AuBr₃(H₂O)] + Br⁻ ⇌ [AuBr₄]⁻ + H₂O.", "ωB97M-V": 15.5, "PBE0-D3(BJ)": 16.7, "r²SCAN-D4": 15.8, "LC-ωPBE-D3(BJ)": 15.8, "CCSD(T)": 16.9}, {"member": "chloride, as Cl⁻", "note": "[AuCl₃(H₂O)] + Cl⁻ ⇌ [AuCl₄]⁻ + H₂O.", "ωB97M-V": 16.4, "PBE0-D3(BJ)": 17.4, "r²SCAN-D4": 17.0, "LC-ωPBE-D3(BJ)": 16.6, "CCSD(T)": 17.6}], "agreement": {"margin": 0.5, "all methods": {"on_each_member's_sign": {"agree": 2, "disagree": 0}, "on_each_pair's_order": {"agree": 1, "disagree": 0}}, "PBE0-D3(BJ) against ωB97M-V": {"on_each_member's_sign": {"agree": 2, "disagree": 0}, "on_each_pair's_order": {"agree": 1, "disagree": 0}, "mean_difference": 1.1, "mean_absolute_difference_as_percent_of_the_mean_size": 6.9, "mean_absolute_difference_in_changes_between_members_as_percent_of_their_mean_size": 22.2}, "r²SCAN-D4 against ωB97M-V": {"on_each_member's_sign": {"agree": 2, "disagree": 0}, "on_each_pair's_order": {"agree": 1, "disagree": 0}, "mean_difference": 0.45, "mean_absolute_difference_as_percent_of_the_mean_size": 2.8, "mean_absolute_difference_in_changes_between_members_as_percent_of_their_mean_size": 33.3}, "LC-ωPBE-D3(BJ) against ωB97M-V": {"on_each_member's_sign": {"agree": 2, "disagree": 0}, "on_each_pair's_order": {"agree": 1, "disagree": 0}, "mean_difference": 0.25, "mean_absolute_difference_as_percent_of_the_mean_size": 1.6, "mean_absolute_difference_in_changes_between_members_as_percent_of_their_mean_size": 11.1}, "CCSD(T) against ωB97M-V": {"on_each_member's_sign": {"agree": 2, "disagree": 0}, "on_each_pair's_order": {"agree": 1, "disagree": 0}, "mean_difference": 1.3, "mean_absolute_difference_as_percent_of_the_mean_size": 8.2, "mean_absolute_difference_in_changes_between_members_as_percent_of_their_mean_size": 22.2}}}, {"quantity": "the product's shortest bond from the centre to that ligand, in Å", "methods_and_checks": ["B3LYP-D4 in C-PCM water, with no outer waters. Each species' form was chosen by ωB97M-V, allowing for outer waters, and so needn't be its lowest without them, or in another method."], "members": [{"member": "bromide, as Br⁻", "note": "In [AuBr₄]⁻.", "B3LYP-D4": 2.49}, {"member": "chloride, as Cl⁻", "note": "In [AuCl₄]⁻.", "B3LYP-D4": 2.334}]}]}